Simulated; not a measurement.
{"formula": "AgBe2Cl6", "space_group": "C2/c", "property": "relaxed structure and formation energy", "method": {"name": "r²SCAN", "program": "dft", "known_error": "On oxides and halides in our tests, it missed measured formation enthalpies by 0.07 eV per atom and volumes by 1% on average. Its competing phases and elements may have used any of our builds. Put on one zero, their energies agreed within 0.13 meV per atom in nine of ten, but about one magnetic run in fifty ended in another state."}, "notes": ["DFT took every step of the relaxation. No distortion of lower symmetry was looked for, except any that an order of spins or orbitals brings, so the crystal may be unstable against one.", "The hull is built from a list of measured and predicted phases of these elements, in the same method. Most of those were relaxed by a learned potential and then loosely by DFT, which in a few left the potential's cell as it was.", "In our tests the cohesive energies of 22 transition metals missed by 0.4 eV per atom on average, and a compound carries its elements' errors in proportion.", "The states at the Fermi level are averaged over about 0.1 eV.", "A label such as Cl1 counts that element's sites, in the structure's order.", "The formation energy is relative to fcc Ag, hcp Be and Cl₂ molecules.", "Our list of phases has no other structure of this formula, so none was compared.", "Without a U, r²SCAN can turn an insulating oxide or halide with moments into a metal.", "r²SCAN can give a metal moments that are too large, or that the real one lacks, and can choose the wrong order."], "caution": "Some of these results are doubtful; see the notes after them.", "values": {"formation_energy_eV_per_atom": -1.21, "energy_above_hull_meV_per_atom": 67, "cohesive_energy_eV_per_atom": 3.24, "band_gap_eV": 0.0, "states_at_fermi_level_per_eV_per_atom": 0.27, "unenhanced_sommerfeld_coefficient_mJ_per_K2_per_mol_of_atoms": 0.63, "density_g_per_cm3": 2.89, "volume_Å3_per_atom": 21.63, "magnetic_order": "ferromagnetic", "kind_of_order_is_decided_in_this_method": false, "net_moment_μB_per_formula_unit": 1.0, "dimensions_of_bonding": 3, "is_polar": false, "nearest_neighbours_Å": {"Be–Cl": 1.99, "Ag–Cl": 2.52}, "neighbours": {"Ag": "6 Cl (2 at 2.52, 2 at 2.56 and 2 at 2.83 Å) [AgCl₆ octahedron, uneven bonds, angles 77 to 101°]", "Be": "4 Cl at 1.99 to 2.07 Å [BeCl₄ tetrahedron]", "Cl1": "1 Be at 2.07 Å and 2 Ag at 2.52 and 2.83 Å", "Cl2": "1 Be at 1.99 Å and 1 Ag at 2.56 Å", "Cl3": "2 Be at 2.03 and 2.05 Å (118° apart)"}, "shortest_distances_of_other_pairs_Å": {"Be–Be": 3.5}, "lowest_mixture_of_other_formulas": [{"formula": "BeCl2", "space_group": "I4_1/acd", "share_of_atoms": 0.667, "formation_energy_eV_per_atom": -1.651, "structure_is_from": "the Materials Project"}, {"formula": "Ag3Cl5", "space_group": "C2/m", "share_of_atoms": 0.296, "formation_energy_eV_per_atom": -0.584, "structure_is_by_analogy": true}, {"formula": "Cl2", "space_group": "Cmce", "share_of_atoms": 0.037, "formation_energy_eV_per_atom": -0.108, "structure_is_from": "the Materials Project"}], "energy_above_that_mixture_meV_per_atom": 67, "lower_form_from_a_second_start": {"space_group": "C2/c", "cell": {"a": 11.651, "b": 10.617, "c": 6.249, "beta": 96.86}, "sites": [["Ag", "4e", 0, 0.1092, 0.25], ["Be", "8f", 0.1937, 0.4275, 0.2953], ["Cl", "8f", 0.1299, 0.0762, 0.6698], ["Cl", "8f", 0.1369, 0.2662, 0.1412], ["Cl", "8f", 0.135, 0.4293, 0.5916]]}}, "structure": {"cell": {"a": 11.966, "b": 11.049, "c": 6.089, "beta": 104.66}, "sites": [["Ag", "4e", 0, 0.1212, 0.25], ["Be", "8f", 0.1975, 0.4215, 0.2879], ["Cl", "8f", 0.1236, 0.0793, 0.643], ["Cl", "8f", 0.1374, 0.2688, 0.1261], ["Cl", "8f", 0.1428, 0.4339, 0.5772]], "relaxed_in": "r²SCAN", "before_relaxation": {"source": "a calculated one from the Alexandria database", "space_group": "C2/c", "cell": {"a": 12.289, "b": 11.353, "c": 6.171, "beta": 107.4}, "sites": [["Ag", "4e", 0, 0.1293, 0.25], ["Be", "8f", 0.2006, 0.4207, 0.2821], ["Cl", "8f", 0.1228, 0.0798, 0.6387], ["Cl", "8f", 0.1395, 0.2696, 0.1276], ["Cl", "8f", 0.1463, 0.4404, 0.5616]]}}, "notes_on_the_results": {"notes": ["A second start reached a lower form with another magnetic state, so the kind of order isn't decided.", "Through its 6 Cl, Ag shares edges with 2 Ag, and corners with 6 Be. Through its 4 Cl, Be shares corners with 3 Ag and 2 Be (Be–Cl–Be 118°).", "Started from a learned potential's guess instead, DFT relaxes the crystal into another form, with space group C2/c and 21.32 Å³ per atom, which is 8 meV per atom lower, and which the energy above the hull doesn't count. That form is antiferromagnetic, with moments of up to 0.35 μB within atomic spheres.", "Neighbours in that form: Ag has 6 Cl (2 at 2.46, 2 at 2.57 and 2 at 2.89 Å) [AgCl₆ octahedron, uneven bonds, angles 80 to 97°]. Be has 4 Cl (2 at 2.04 and 2 at 2.05 Å) [BeCl₄ tetrahedron, angles 105 to 116°]. Cl1 has 1 Be at 2.04 Å and 2 Ag at 2.57 and 2.89 Å. Cl2 has 1 Be at 2.04 Å and 1 Ag at 2.46 Å. Cl3 has 2 Be at 2.05 Å (116° apart). The shortest Be–Be distance is 3.48 Å and Ag–Ag 3.89 Å.", "The other values and the later notes are of the crystal, and not of that form.", "It has no gap, as the valence and conduction bands overlap, by at least 0.23 eV."]}, "run_times": {"relaxation_and_ground_state": ["The learned potential PET-MAD, first guess at the structure, which DFT may not use (18 atoms): 18 s on 4 vCPUs (AMD EPYC).", "r²SCAN single point, 4 runs (18 atoms): from 6 s (48 k-points, light settings) to 10 s (24 k-points, spin-polarised) on 4 vCPUs (AMD EPYC), summing to 32 s.", "r²SCAN single point, 29 runs (spin-polarised): from 7 s (18 atoms, 48 k-points, light settings) to 1.8 min (36 atoms, 120 k-points) on 16 vCPUs, summing to 11 min.", "r²SCAN relaxation, 3 runs (18 atoms, spin-polarised): from 9 s (40 k-points, 5 steps) to 61 s (108 k-points, 10 steps) on 16 vCPUs, summing to 98 s.", "r²SCAN single point with band energies, 4 runs (18 atoms, 240 k-points, spin-polarised): from 20 s (bands at 37 k-points) to 54 s (bands at 180 k-points) on 16 vCPUs, summing to 2.1 min.", "Together these used 3.9 vCPU-hours."]}}